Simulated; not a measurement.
{"formula": "ZnSnP2", "space_group": "I-42d", "property": "point defect", "of": {"defect": "C on P's site"}, "method": {"name": "r²SCAN supercell at one k-point, searched from several starting structures in PBEsol, corrected for its size, and set against HSE06's band edges", "program": "VASP 6.6.1, with our DFT code for the band edges and the permittivity, and pydefect 0.10.1 for the correction", "known_error": "Twenty-four acceptors' levels were 0.26 eV from measured ones on average, and mostly too deep; formation energies were 0.5 eV off for Schottky and Frenkel pairs, nearly all in halides, and a like calculation of neutral oxygen vacancies was 0.8 eV off."}, "notes": ["Charges from +1 to −1 were calculated, in a supercell of 48 atoms whose images lie 10.6 Å apart. There, at one mean-value k-point, away from Γ, VASP relaxed eight defect structures with PBEsol, and then, with r²SCAN, the best at each charge that the defect held. A relaxation stops, often at its first step in the second functional, once it is predicted to gain under 4 meV more in the first or 8 meV in the second, and that gain is counted. One that runs out of steps may have up to 50 meV left. The size correction (after Kumagai and Oba) uses a static permittivity of 12.7 to 13.0 by axis.", "Only the nearest neighbours are listed, so longer bonds may be left out.", "The remaining notes are on the crystal's structure and ground state.", "The gap in r²SCAN is typically 20 to 30% too narrow, by our tests."], "caution": "Some of these results are doubtful; see the notes after them.", "structure": {"cell": {"a": 5.65, "c": 11.325}, "sites": [["Zn", "4a", 0, 0, 0], ["Sn", "4b", 0, 0, 0.5], ["P", "8d", 0.2283, 0.25, 0.125]], "relaxed_in": "r²SCAN", "starting_structure": "a calculated one from the Materials Project"}, "values": {"host_band_gap_eV": 1.67, "stable_charges": [0, -1], "transition_levels": [{"charges": "0/-1", "above_valence_band_eV": 0.04, "below_conduction_band_eV": 1.63, "kind": "shallow acceptor"}], "formation_energy_with_fermi_level_at_valence_band_top_eV": {"0": 3.06, "-1": 3.1}, "formation_energy_with_fermi_level_in_mid_gap_eV": 2.26, "growth_for_these_energies": {"favours_the_defect": "most", "chemical_potentials_from_elements_at_0_K_eV": {"C": 0.0, "P": -0.48}, "in_equilibrium_with": ["elemental C", "elemental Sn", "solid Zn₃P₂ from the Materials Project"]}}, "ground_state": {"method": "r²SCAN", "program": "our DFT code", "energy_above_hull_meV_per_atom": 0, "magnetic_order": "none"}, "notes_on_the_results": {"notes": ["Aligned by the mean electrostatic potential, HSE06's valence-band top lies 0.28 eV below r²SCAN's, and its conduction-band bottom 0.14 eV above r²SCAN's, whose gap is 1.26 eV with the supercell's settings. These values leave out spin–orbit coupling, which narrows the ground state's gap by 0.02 eV. Unless it is said below, a deep level stays put while those edges move, so its depth changes by that edge's shift.", "The level (0/−1) is shallow: no deeper state of its hole was found by a search that began in PBEsol, and a hydrogen-like model with a calculated band mass of 0.49 free-electron masses binds it by roughly 0.041 eV.", "At a charge of −1, it has 2 Zn at 2.06 Å and 2 Sn at 2.18 Å, where P had 2 Zn at 2.38 Å and 2 Sn at 2.52 Å.", "With the Fermi level at the valence-band top, the formation energy is 4.88 eV at a charge of +1. By these runs that charge is never stable, and in a larger cell the defect may not keep it."]}, "run_times": {"this_property": ["Our DFT code, r²SCAN single point (8 atoms, 75 k-points): 4 s on 4 vCPUs (AMD EPYC 9R45).", "Our DFT code, HSE06 single point with band energies (8 atoms, 75 k-points, bands at 2 k-points): 29 s on 16 vCPUs (AMD EPYC).", "Our DFT code, r²SCAN single point with band energies (8 atoms, 5×5×5 k-mesh, bands at 4 k-points): 10 s on 4 vCPUs (AMD EPYC).", "Our DFT code, r²SCAN DFPT Γ-point phonons, permittivity and Born charges with their ground state (8 atoms, 147 k-points, 8×8×8 k-mesh for the density and further k-points of its own for the field's response): 30 s on 16 vCPUs (AMD EPYC).", "pydefect, finite-size charge corrections, 7 runs: 2 to 3 s each on 4 vCPUs, summing to 16 s.", "Its runs, timed or not, include those on the perfect crystal, and any on an element, but not those behind its hull of competing phases."]}}